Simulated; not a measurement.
{"material": "amorphous Ga₀.₇Al₀.₃O₀.₉₁N₀.₃₉ on 4H-SiC", "family": "amorphous insulators on GaN and silicon carbide", "design": {"channel": "4H-SiC", "host": "Ga", "guest": "Al", "share": 0.3, "nitrogen": 0.3}, "what": "one periodic stack of amorphous Ga₀.₇Al₀.₃O₀.₉₁N₀.₃₉ and 4H-SiC(0001), with two interfaces", "formula": "Al16Ga38C120H24N24O57Si120", "method": "Quenched from the melt with the learned potential PET-MAD, and partly relaxed in r²SCAN with the channel's inner planes held. The barriers use this stack's line-up, HSE06 edges for the channel, and dielectric-dependent PBE0 edges for the vibrating glass. The channel is two mirrored halves, whose backs are capped with hydrogen and face each other across a gap.", "check_against_measurements": {"summary": "Barriers for holes were compared with 18 photoemission values from three groups, mostly of simple oxides on GaN. A change of insulator within one group's values was 0.63 eV off, against 1.03 eV for predicting no change, but among the metal oxides alone it was hardly better than predicting no change. Barriers for electrons failed the same check (1.6 eV off, no better than no change), and oxynitrides, the interface's own dipole and the other properties are unchecked.", "properties": {"barrier for holes": {"bar": "missed, with an error in a change of 0.63 eV, where 0.5 was allowed and predicting no change gives 1.03", "least_change_taken_as_resolved": "0.65 eV"}}, "failed": {"barrier for electrons": "an error in a change of 1.63 eV, against a bar of 0.50 and 1.60 for predicting no change"}}, "known_limit": "Against 12 measured cases on GaN and SiC, ten of this method's conduction edges were within about 0.8 eV, as often high as low. MgO's was about 3 eV too low, and that of an oxide of Al and Ti 1.5 eV too high. So a change in the barrier for electrons between insulators was no better than predicting none.", "caveats": ["By our own rule, a cell is partly crystallised if its cations' strongest Bragg peak is over half a perfect crystal's. Glassy ones have 0.15 to 0.4 of it, and some lie between.", "The hybrid's gaps of these glasses can miss those of real films by about 2 eV either way. Silica's is 9.9 eV against a measured 8.9 (Afanas'ev and Stesmans, 2000), and MgO's barriers on GaN are 2.3 eV for holes and 0.1 for electrons, against a measured 1.2 and 2.8 (Supardan and colleagues, 2019)."], "quench_ps": 13.8, "partly_crystallised": false, "strongest_bragg_peak_of_the_cations": 0.178, "barriers_ev": {"electrons": -1.221, "holes": 2.114}, "r2scan_gap_at_one_k_point_ev": 1.411, "largest_force_left_ev_angstrom": 0.115, "structure_from_learned_potential": {"lattice_angstrom": [[9.228, 5.328, 0.0], [-9.228, 5.328, 0.0], [0.0, 0.0, 46.422]], "sites_fractional": [["Si", 0.0013, 0.5048, 0.5896], ["Si", 0.1654, 0.8295, 0.5914], ["Si", 0.9968, 0.9974, 0.5904], ["Si", 0.1565, 0.3298, 0.5904], ["Si", 0.3329, 0.6668, 0.5906], ["Si", 0.3265, 0.1664, 0.5907], ["Si", 0.4977, 0.504, 0.5895], ["Si", 0.6696, 0.8418, 0.5936], ["Si", 0.4979, 0.0054, 0.5906], ["Si", 0.664, 0.3362, 0.5894], ["Si", 0.8324, 0.669, 0.5898], ["Si", 0.831, 0.1712, 0.5927], ["C", 0.1685, 0.6687, 0.5762], ["C", 0.3289, 0.9999, 0.5771], ["C", 0.1617, 0.166, 0.5768], ["C", 0.3281, 0.4985, 0.5768], ["C", 0.5002, 0.8362, 0.5784], ["C", 0.4959, 0.3336, 0.5767], ["C", 0.6673, 0.6725, 0.5773], ["C", 0.8335, 0.0046, 0.5778], ["C", 0.6656, 0.1697, 0.577], ["C", 0.832, 0.5028, 0.5766], ["C", 0.9999, 0.8326, 0.577], ["C", 0.995, 0.3348, 0.5766], ["Si", 0.1674, 0.6673, 0.536], ["Si", 0.3324, 0.9997, 0.5365], ["Si", 0.1656, 0.1665, 0.5362], ["Si", 0.332, 0.4996, 0.5363], ["Si", 0.5004, 0.8338, 0.537], ["Si", 0.4989, 0.3328, 0.5362], ["Si", 0.6671, 0.6685, 0.5365], ["Si", 0.8332, 0.001, 0.5369], ["Si", 0.6668, 0.1671, 0.5364], ["Si", 0.833, 0.5004, 0.536], ["Si", 0.0, 0.8331, 0.5362], ["Si", 0.9989, 0.3331, 0.5363], ["C", 0.1667, 0.5, 0.5226], ["C", 0.3333, 0.8333, 0.5226], ["C", 0.1667, 1.0, 0.5226], ["C", 0.3333, 0.3333, 0.5226], ["C", 0.5, 0.6667, 0.5226], ["C", 0.5, 0.1667, 0.5226], ["C", 0.6667, 0.5, 0.5226], ["C", 0.8333, 0.8333, 0.5226], ["C", 0.6667, 1.0, 0.5226], ["C", 0.8333, 0.3333, 0.5226], ["C", 0.0, 0.6667, 0.5226], ["C", 0.0, 0.1667, 0.5226], ["Si", 0.1667, 0.5, 0.4818], ["Si", 0.3333, 0.8333, 0.4818], ["Si", 0.1667, 1.0, 0.4818], ["Si", 0.3333, 0.3333, 0.4818], ["Si", 0.5, 0.6667, 0.4818], ["Si", 0.5, 0.1667, 0.4818], ["Si", 0.6667, 0.5, 0.4818], ["Si", 0.8333, 0.8333, 0.4818], ["Si", 0.6667, 1.0, 0.4818], ["Si", 0.8333, 0.3333, 0.4818], ["Si", 0.0, 0.6667, 0.4818], ["Si", 0.0, 0.1667, 0.4818], ["C", 0.1667, 0.6667, 0.4683], ["C", 0.3333, 0.0, 0.4683], ["C", 0.1667, 0.1667, 0.4683], ["C", 0.3333, 0.5, 0.4683], ["C", 0.5, 0.8333, 0.4683], ["C", 0.5, 0.3333, 0.4683], ["C", 0.6667, 0.6667, 0.4683], ["C", 0.8333, 0.0, 0.4683], ["C", 0.6667, 0.1667, 0.4683], ["C", 0.8333, 0.5, 0.4683], ["C", 0.0, 0.8333, 0.4683], ["C", 0.0, 0.3333, 0.4683], ["Si", 0.1667, 0.6667, 0.4276], ["Si", 0.3333, 0.0, 0.4276], ["Si", 0.1667, 0.1667, 0.4276], ["Si", 0.3333, 0.5, 0.4276], ["Si", 0.5, 0.8333, 0.4276], ["Si", 0.5, 0.3333, 0.4276], ["Si", 0.6667, 0.6667, 0.4276], ["Si", 0.8333, 0.0, 0.4276], ["Si", 0.6667, 0.1667, 0.4276], ["Si", 0.8333, 0.5, 0.4276], ["Si", 0.0, 0.8333, 0.4276], ["Si", 0.0, 0.3333, 0.4276], ["C", 1.0, 0.5, 0.4142], ["C", 0.1667, 0.8333, 0.4142], ["C", 0.0, 0.0, 0.4142], ["C", 0.1667, 0.3333, 0.4142], ["C", 0.3333, 0.6667, 0.4142], ["C", 0.3333, 0.1667, 0.4142], ["C", 0.5, 0.5, 0.4142], ["C", 0.6667, 0.8333, 0.4142], ["C", 0.5, 1.0, 0.4142], ["C", 0.6667, 0.3333, 0.4142], ["C", 0.8333, 0.6667, 0.4142], ["C", 0.8333, 0.1667, 0.4142], ["Si", 1.0, 0.5, 0.3734], ["Si", 0.1667, 0.8333, 0.3734], ["Si", 0.0, 0.0, 0.3734], ["Si", 0.1667, 0.3333, 0.3734], ["Si", 0.3333, 0.6667, 0.3734], ["Si", 0.3333, 0.1667, 0.3734], ["Si", 0.5, 0.5, 0.3734], ["Si", 0.6667, 0.8333, 0.3734], ["Si", 0.5, 1.0, 0.3734], ["Si", 0.6667, 0.3333, 0.3734], ["Si", 0.8333, 0.6667, 0.3734], ["Si", 0.8333, 0.1667, 0.3734], ["C", 0.1667, 0.6667, 0.3598], ["C", 0.3333, 0.0, 0.3598], ["C", 0.1667, 0.1667, 0.3598], ["C", 0.3333, 0.5, 0.3598], ["C", 0.5, 0.8333, 0.3598], ["C", 0.5, 0.3333, 0.3598], ["C", 0.6667, 0.6667, 0.3598], ["C", 0.8333, 0.0, 0.3598], ["C", 0.6667, 0.1667, 0.3598], ["C", 0.8333, 0.5, 0.3598], ["C", 0.0, 0.8333, 0.3598], ["C", 0.0, 0.3333, 0.3598], ["H", 0.1667, 0.6667, 0.3367], ["H", 0.3333, 0.0, 0.3367], ["H", 0.1667, 0.1667, 0.3367], ["H", 0.3333, 0.5, 0.3367], ["H", 0.5, 0.8333, 0.3367], ["H", 0.5, 0.3333, 0.3367], ["H", 0.6667, 0.6667, 0.3367], ["H", 0.8333, 0.0, 0.3367], ["H", 0.6667, 0.1667, 0.3367], ["H", 0.8333, 0.5, 0.3367], ["H", 0.0, 0.8333, 0.3367], ["H", 0.0, 0.3333, 0.3367], ["Si", 0.0038, 0.4985, 0.0004], ["Si", 0.1645, 0.8315, 0.0023], ["Si", 0.0033, 0.0012, 0.0021], ["Si", 0.1672, 0.3296, 0.9992], ["Si", 0.3374, 0.6677, 0.9999], ["Si", 0.3388, 0.1761, 0.9984], ["Si", 0.5034, 0.5008, 0.9997], ["Si", 0.6695, 0.8332, 0.9998], ["Si", 0.5029, 0.002, 0.9972], ["Si", 0.6684, 0.3342, 0.0002], ["Si", 0.8353, 0.6689, 0.0001], ["Si", 0.8335, 0.1672, 0.9978], ["C", 0.169, 0.6659, 0.0142], ["C", 0.3349, 0.0028, 0.0116], ["C", 0.1703, 0.1684, 0.0138], ["C", 0.3335, 0.4985, 0.0126], ["C", 0.5029, 0.8353, 0.0127], ["C", 0.5027, 0.3359, 0.0142], ["C", 0.6684, 0.6678, 0.0136], ["C", 0.8347, 0.001, 0.0131], ["C", 0.6682, 0.1665, 0.0133], ["C", 0.8376, 0.5018, 0.0127], ["C", 0.0004, 0.8338, 0.0152], ["C", 0.0014, 0.3317, 0.0129], ["Si", 0.167, 0.6662, 0.0546], ["Si", 0.3345, 0.0014, 0.0534], ["Si", 0.168, 0.1675, 0.0543], ["Si", 0.333, 0.4994, 0.0537], ["Si", 0.5007, 0.8343, 0.0537], ["Si", 0.5001, 0.3334, 0.0542], ["Si", 0.6668, 0.6669, 0.0541], ["Si", 0.833, 0.0003, 0.054], ["Si", 0.6668, 0.1662, 0.0536], ["Si", 0.834, 0.5001, 0.0539], ["Si", 0.9998, 0.8333, 0.055], ["Si", 0.9998, 0.3326, 0.0539], ["C", 0.1667, 0.5, 0.0677], ["C", 0.3333, 0.8333, 0.0677], ["C", 0.1667, 1.0, 0.0677], ["C", 0.3333, 0.3333, 0.0677], ["C", 0.5, 0.6667, 0.0677], ["C", 0.5, 0.1667, 0.0677], ["C", 0.6667, 0.5, 0.0677], ["C", 0.8333, 0.8333, 0.0677], ["C", 0.6667, 1.0, 0.0677], ["C", 0.8333, 0.3333, 0.0677], ["C", 0.0, 0.6667, 0.0677], ["C", 0.0, 0.1667, 0.0677], ["Si", 0.1667, 0.5, 0.1085], ["Si", 0.3333, 0.8333, 0.1085], ["Si", 0.1667, 1.0, 0.1085], ["Si", 0.3333, 0.3333, 0.1085], ["Si", 0.5, 0.6667, 0.1085], ["Si", 0.5, 0.1667, 0.1085], ["Si", 0.6667, 0.5, 0.1085], ["Si", 0.8333, 0.8333, 0.1085], ["Si", 0.6667, 1.0, 0.1085], ["Si", 0.8333, 0.3333, 0.1085], ["Si", 0.0, 0.6667, 0.1085], ["Si", 0.0, 0.1667, 0.1085], ["C", 0.1667, 0.6667, 0.1221], ["C", 0.3333, 0.0, 0.1221], ["C", 0.1667, 0.1667, 0.1221], ["C", 0.3333, 0.5, 0.1221], ["C", 0.5, 0.8333, 0.1221], ["C", 0.5, 0.3333, 0.1221], ["C", 0.6667, 0.6667, 0.1221], ["C", 0.8333, 0.0, 0.1221], ["C", 0.6667, 0.1667, 0.1221], ["C", 0.8333, 0.5, 0.1221], ["C", 0.0, 0.8333, 0.1221], ["C", 0.0, 0.3333, 0.1221], ["Si", 0.1667, 0.6667, 0.1627], ["Si", 0.3333, 0.0, 0.1627], ["Si", 0.1667, 0.1667, 0.1627], ["Si", 0.3333, 0.5, 0.1627], ["Si", 0.5, 0.8333, 0.1627], ["Si", 0.5, 0.3333, 0.1627], ["Si", 0.6667, 0.6667, 0.1627], ["Si", 0.8333, 0.0, 0.1627], ["Si", 0.6667, 0.1667, 0.1627], ["Si", 0.8333, 0.5, 0.1627], ["Si", 0.0, 0.8333, 0.1627], ["Si", 0.0, 0.3333, 0.1627], ["C", 1.0, 0.5, 0.1762], ["C", 0.1667, 0.8333, 0.1762], ["C", 0.0, 0.0, 0.1762], ["C", 0.1667, 0.3333, 0.1762], ["C", 0.3333, 0.6667, 0.1762], ["C", 0.3333, 0.1667, 0.1762], ["C", 0.5, 0.5, 0.1762], ["C", 0.6667, 0.8333, 0.1762], ["C", 0.5, 1.0, 0.1762], ["C", 0.6667, 0.3333, 0.1762], ["C", 0.8333, 0.6667, 0.1762], ["C", 0.8333, 0.1667, 0.1762], ["Si", 1.0, 0.5, 0.217], ["Si", 0.1667, 0.8333, 0.217], ["Si", 0.0, 0.0, 0.217], ["Si", 0.1667, 0.3333, 0.217], ["Si", 0.3333, 0.6667, 0.217], ["Si", 0.3333, 0.1667, 0.217], ["Si", 0.5, 0.5, 0.217], ["Si", 0.6667, 0.8333, 0.217], ["Si", 0.5, 1.0, 0.217], ["Si", 0.6667, 0.3333, 0.217], ["Si", 0.8333, 0.6667, 0.217], ["Si", 0.8333, 0.1667, 0.217], ["C", 0.1667, 0.6667, 0.2305], ["C", 0.3333, 0.0, 0.2305], ["C", 0.1667, 0.1667, 0.2305], ["C", 0.3333, 0.5, 0.2305], ["C", 0.5, 0.8333, 0.2305], ["C", 0.5, 0.3333, 0.2305], ["C", 0.6667, 0.6667, 0.2305], ["C", 0.8333, 0.0, 0.2305], ["C", 0.6667, 0.1667, 0.2305], ["C", 0.8333, 0.5, 0.2305], ["C", 0.0, 0.8333, 0.2305], ["C", 0.0, 0.3333, 0.2305], ["H", 0.1667, 0.6667, 0.2536], ["H", 0.3333, 0.0, 0.2536], ["H", 0.1667, 0.1667, 0.2536], ["H", 0.3333, 0.5, 0.2536], ["H", 0.5, 0.8333, 0.2536], ["H", 0.5, 0.3333, 0.2536], ["H", 0.6667, 0.6667, 0.2536], ["H", 0.8333, 0.0, 0.2536], ["H", 0.6667, 0.1667, 0.2536], ["H", 0.8333, 0.5, 0.2536], ["H", 0.0, 0.8333, 0.2536], ["H", 0.0, 0.3333, 0.2536], ["O", 0.666, 0.9149, 0.9126], ["O", 0.9983, 0.978, 0.626], ["O", 0.0288, 0.4968, 0.9638], ["O", 0.6732, 0.8457, 0.9638], ["Ga", 0.0772, 0.9835, 0.7687], ["Al", 0.5113, 0.1779, 0.9489], ["Al", 0.6791, 0.5217, 0.8289], ["Ga", 0.9871, 0.3655, 0.647], ["O", 0.7091, 0.822, 0.8041], ["N", 0.6805, 0.7113, 0.7382], ["N", 0.0695, 0.3211, 0.7232], ["Ga", 0.7658, 0.4172, 0.7734], ["Ga", 0.3256, 0.0046, 0.6462], ["N", 0.0021, 0.9732, 0.7281], ["O", 0.2648, 0.5162, 0.8753], ["Ga", 0.6878, 0.7589, 0.9284], ["Ga", 0.1875, 0.0534, 0.837], ["Ga", 0.1668, 0.5353, 0.7853], ["O", 0.3388, 0.3476, 0.903], ["N", 0.5531, 0.8794, 0.8431], ["O", 0.133, 0.7982, 0.967], ["O", 0.5549, 0.1383, 0.7243], ["O", 0.1373, 0.9804, 0.6684], ["Ga", 0.6172, 0.5121, 0.7437], ["O", 0.5736, 0.5831, 0.9121], ["Ga", 0.8343, 0.8049, 0.709], ["O", 0.4177, 0.0039, 0.8841], ["O", 0.178, 0.7163, 0.9149], ["N", 0.9645, 0.4709, 0.7697], ["O", 0.9502, 0.093, 0.6733], ["Al", 0.9964, 0.8359, 0.9478], ["O", 0.0591, 0.139, 0.9124], ["O", 0.1035, 0.3312, 0.7848], ["O", 0.8231, 0.1316, 0.7512], ["N", 0.3584, 0.0232, 0.8231], ["O", 0.7091, 0.8429, 0.687], ["Ga", 0.4305, 0.2884, 0.6901], ["N", 0.1412, 0.3202, 0.6277], ["N", 0.5009, 0.5144, 0.6257], ["Ga", 0.1327, 0.1574, 0.651], ["O", 0.4961, 0.0294, 0.6253], ["O", 0.9055, 0.7183, 0.6818], ["Al", 0.178, 0.6737, 0.9513], ["O", 0.6555, 0.3315, 0.9657], ["N", 0.2308, 0.7247, 0.7686], ["O", 0.4825, 0.1572, 0.6706], ["O", 0.0691, 0.3999, 0.9118], ["Ga", 0.4539, 0.5112, 0.8801], ["O", 0.3259, 0.6714, 0.9649], ["N", 0.1045, 0.9148, 0.8685], ["N", 0.8591, 0.6848, 0.8334], ["N", 0.8259, 0.1819, 0.6301], ["Ga", 0.8472, 0.3423, 0.8556], ["O", 0.1477, 0.3018, 0.9631], ["Ga", 0.1462, 0.9449, 0.7071], ["O", 0.3589, 0.6161, 0.7164], ["Al", 0.4993, 0.0149, 0.6936], ["O", 0.9462, 0.524, 0.8764], ["N", 0.5152, 0.0148, 0.9601], ["N", 0.6727, 0.5245, 0.7858], ["O", 0.8383, 0.3717, 0.6723], ["O", 0.3038, 0.1532, 0.6261], ["Ga", 0.5829, 0.2068, 0.8818], ["O", 0.0214, 0.9979, 0.9667], ["Ga", 0.5145, 0.6927, 0.8289], ["O", 0.3186, 0.5908, 0.8129], ["Ga", 0.8158, 0.5071, 0.6918], ["Al", 0.1184, 0.5652, 0.8916], ["Al", 0.6683, 0.9696, 0.8097], ["O", 0.8231, 0.1299, 0.8167], ["Al", 0.4311, 0.1748, 0.7443], ["O", 0.6639, 0.35, 0.6251], ["O", 0.3281, 0.6544, 0.6264], ["O", 0.0158, 0.5209, 0.6243], ["Ga", 0.9832, 0.9636, 0.8913], ["Ga", 0.2303, 0.9095, 0.8983], ["N", 0.5934, 0.2314, 0.7756], ["Ga", 0.9858, 0.1322, 0.7124], ["Ga", 0.3358, 0.9126, 0.787], ["N", 0.3492, 0.1985, 0.9607], ["N", 0.7445, 0.182, 0.8802], ["O", 0.5375, 0.9521, 0.7836], ["Ga", 0.2987, 0.749, 0.7284], ["O", 0.8471, 0.6906, 0.9656], ["O", 0.6867, 0.8662, 0.6281], ["N", 0.1987, 0.7095, 0.8543], ["Ga", 0.0145, 0.7042, 0.8538], ["Al", 0.9763, 0.3056, 0.7562], ["O", 0.0295, 0.389, 0.8376], ["N", 0.5349, 0.5477, 0.8444], ["Ga", 0.541, 0.2005, 0.8146], ["Al", 0.2025, 0.5467, 0.8421], ["Ga", 0.2186, 0.4379, 0.6995], ["O", 0.1476, 0.214, 0.8515], ["O", 0.5361, 0.268, 0.9152], ["Al", 0.7653, 0.9969, 0.6565], ["O", 0.1571, 0.5282, 0.6708], ["Al", 0.226, 0.7, 0.6507], ["Al", 0.0017, 0.323, 0.9462], ["O", 0.8783, 0.8202, 0.9183], ["O", 0.1325, 0.7661, 0.7195], ["Ga", 0.672, 0.2048, 0.6496], ["N", 0.0435, 0.03, 0.8077], ["Ga", 0.6539, 0.511, 0.6421], ["N", 0.6548, 0.3369, 0.8432], ["N", 0.1631, 0.8183, 0.6294], ["Ga", 0.6391, 0.0958, 0.7546], ["O", 0.4954, 0.8882, 0.7232], ["O", 0.9636, 0.7791, 0.771], ["O", 0.7999, 0.5194, 0.7319], ["Ga", 0.1564, 0.3032, 0.8885], ["Ga", 0.0244, 0.2108, 0.8188], ["Ga", 0.3261, 0.4606, 0.6427], ["O", 0.3371, 0.8618, 0.675], ["Al", 0.1657, 0.1357, 0.9438], ["Ga", 0.4748, 0.3974, 0.9342], ["O", 0.1554, 0.9691, 0.9268], ["Ga", 0.0267, 0.6619, 0.7536], ["O", 0.8477, 0.949, 0.8635], ["O", 0.5116, 0.5161, 0.9652], ["Ga", 0.8811, 0.8685, 0.8298], ["Ga", 0.5611, 0.7597, 0.7144], ["Ga", 0.7002, 0.9911, 0.8743], ["N", 0.2898, 0.335, 0.6763], ["Ga", 0.7667, 0.725, 0.7767], ["Al", 0.9983, 0.8229, 0.6463], ["O", 0.3127, 0.1109, 0.7133], ["O", 0.8353, 0.6709, 0.6265], ["O", 0.4654, 0.3494, 0.7316], ["O", 0.2792, 0.0311, 0.7659], ["O", 0.6271, 0.4636, 0.6806], ["N", 0.8381, 0.1684, 0.9607], ["Al", 0.6745, 0.0062, 0.9462], ["O", 0.6582, 0.0557, 0.6753], ["Ga", 0.3795, 0.8893, 0.8499]]}, "structure_after_r2scan": {"lattice_angstrom": [[9.228, 5.328, 0.0], [-9.228, 5.328, 0.0], [0.0, 0.0, 46.422]], "sites_fractional": [["Si", 0.002, 0.5037, 0.5899], ["Si", 0.1655, 0.8278, 0.5909], ["Si", 0.9968, 0.9953, 0.59], ["Si", 0.157, 0.3282, 0.5902], ["Si", 0.3332, 0.6651, 0.5904], ["Si", 0.3269, 0.1647, 0.5906], ["Si", 0.498, 0.5025, 0.5896], ["Si", 0.6698, 0.8399, 0.5932], ["Si", 0.4981, 0.0036, 0.5903], ["Si", 0.6641, 0.3343, 0.5893], ["Si", 0.832, 0.667, 0.5897], ["Si", 0.831, 0.1691, 0.5923], ["C", 0.1684, 0.6669, 0.5762], ["C", 0.3293, 0.9986, 0.5771], ["C", 0.162, 0.1644, 0.5768], ["C", 0.3286, 0.4972, 0.5769], ["C", 0.5002, 0.8348, 0.5784], ["C", 0.4962, 0.3322, 0.5769], ["C", 0.6671, 0.6707, 0.5774], ["C", 0.8339, 0.0029, 0.5777], ["C", 0.6656, 0.1678, 0.577], ["C", 0.8325, 0.501, 0.5769], ["C", 0.9994, 0.8306, 0.5769], ["C", 0.9955, 0.3338, 0.5767], ["Si", 0.1673, 0.6669, 0.5359], ["Si", 0.3323, 0.9995, 0.5363], ["Si", 0.1657, 0.1663, 0.5361], ["Si", 0.3321, 0.4994, 0.5362], ["Si", 0.5003, 0.8336, 0.5369], ["Si", 0.499, 0.3326, 0.5362], ["Si", 0.6671, 0.6681, 0.5365], ["Si", 0.8334, 0.0008, 0.5367], ["Si", 0.6668, 0.1669, 0.5363], ["Si", 0.8332, 0.5001, 0.536], ["Si", 1.0, 0.8327, 0.5361], ["Si", 0.9989, 0.333, 0.5362], ["C", 0.1667, 0.5, 0.5226], ["C", 0.3333, 0.8333, 0.5226], ["C", 0.1667, 1.0, 0.5226], ["C", 0.3333, 0.3333, 0.5226], ["C", 0.5, 0.6667, 0.5226], ["C", 0.5, 0.1667, 0.5226], ["C", 0.6667, 0.5, 0.5226], ["C", 0.8333, 0.8333, 0.5226], ["C", 0.6667, 1.0, 0.5226], ["C", 0.8333, 0.3333, 0.5226], ["C", 0.0, 0.6667, 0.5226], ["C", 0.0, 0.1667, 0.5226], ["Si", 0.1667, 0.5, 0.4818], ["Si", 0.3333, 0.8333, 0.4818], ["Si", 0.1667, 1.0, 0.4818], ["Si", 0.3333, 0.3333, 0.4818], ["Si", 0.5, 0.6667, 0.4818], ["Si", 0.5, 0.1667, 0.4818], ["Si", 0.6667, 0.5, 0.4818], ["Si", 0.8333, 0.8333, 0.4818], ["Si", 0.6667, 1.0, 0.4818], ["Si", 0.8333, 0.3333, 0.4818], ["Si", 0.0, 0.6667, 0.4818], ["Si", 0.0, 0.1667, 0.4818], ["C", 0.1667, 0.6667, 0.4683], ["C", 0.3333, 0.0, 0.4683], ["C", 0.1667, 0.1667, 0.4683], ["C", 0.3333, 0.5, 0.4683], ["C", 0.5, 0.8333, 0.4683], ["C", 0.5, 0.3333, 0.4683], ["C", 0.6667, 0.6667, 0.4683], ["C", 0.8333, 0.0, 0.4683], ["C", 0.6667, 0.1667, 0.4683], ["C", 0.8333, 0.5, 0.4683], ["C", 0.0, 0.8333, 0.4683], ["C", 0.0, 0.3333, 0.4683], ["Si", 0.1667, 0.6667, 0.4276], ["Si", 0.3333, 0.0, 0.4276], ["Si", 0.1667, 0.1667, 0.4276], ["Si", 0.3333, 0.5, 0.4276], ["Si", 0.5, 0.8333, 0.4276], ["Si", 0.5, 0.3333, 0.4276], ["Si", 0.6667, 0.6667, 0.4276], ["Si", 0.8333, 0.0, 0.4276], ["Si", 0.6667, 0.1667, 0.4276], ["Si", 0.8333, 0.5, 0.4276], ["Si", 0.0, 0.8333, 0.4276], ["Si", 0.0, 0.3333, 0.4276], ["C", 1.0, 0.5, 0.4142], ["C", 0.1667, 0.8333, 0.4142], ["C", 0.0, 0.0, 0.4142], ["C", 0.1667, 0.3333, 0.4142], ["C", 0.3333, 0.6667, 0.4142], ["C", 0.3333, 0.1667, 0.4142], ["C", 0.5, 0.5, 0.4142], ["C", 0.6667, 0.8333, 0.4142], ["C", 0.5, 1.0, 0.4142], ["C", 0.6667, 0.3333, 0.4142], ["C", 0.8333, 0.6667, 0.4142], ["C", 0.8333, 0.1667, 0.4142], ["Si", 1.0, 0.5, 0.3734], ["Si", 0.1667, 0.8333, 0.3734], ["Si", 0.0, 0.0, 0.3734], ["Si", 0.1667, 0.3333, 0.3734], ["Si", 0.3333, 0.6667, 0.3734], ["Si", 0.3333, 0.1667, 0.3734], ["Si", 0.5, 0.5, 0.3734], ["Si", 0.6667, 0.8333, 0.3734], ["Si", 0.5, 1.0, 0.3734], ["Si", 0.6667, 0.3333, 0.3734], ["Si", 0.8333, 0.6667, 0.3734], ["Si", 0.8333, 0.1667, 0.3734], ["C", 0.1667, 0.6667, 0.3598], ["C", 0.3333, 0.0, 0.3598], ["C", 0.1667, 0.1667, 0.3598], ["C", 0.3333, 0.5, 0.3598], ["C", 0.5, 0.8333, 0.3598], ["C", 0.5, 0.3333, 0.3598], ["C", 0.6667, 0.6667, 0.3598], ["C", 0.8333, 0.0, 0.3598], ["C", 0.6667, 0.1667, 0.3598], ["C", 0.8333, 0.5, 0.3598], ["C", 0.0, 0.8333, 0.3598], ["C", 0.0, 0.3333, 0.3598], ["H", 0.1667, 0.6667, 0.3367], ["H", 0.3333, 0.0, 0.3367], ["H", 0.1667, 0.1667, 0.3367], ["H", 0.3333, 0.5, 0.3367], ["H", 0.5, 0.8333, 0.3367], ["H", 0.5, 0.3333, 0.3367], ["H", 0.6667, 0.6667, 0.3367], ["H", 0.8333, 0.0, 0.3367], ["H", 0.6667, 0.1667, 0.3367], ["H", 0.8333, 0.5, 0.3367], ["H", 0.0, 0.8333, 0.3367], ["H", 0.0, 0.3333, 0.3367], ["Si", 0.0024, 0.4971, 0.0004], ["Si", 0.1637, 0.8301, 0.0022], ["Si", 0.0027, 0.9999, 0.0021], ["Si", 0.1665, 0.3283, 0.9992], ["Si", 0.3365, 0.6664, 0.9999], ["Si", 0.3384, 0.1746, 0.9984], ["Si", 0.5026, 0.5006, 0.9998], ["Si", 0.6688, 0.8317, 0.0003], ["Si", 0.5024, 0.9998, 0.9972], ["Si", 0.6672, 0.3332, 0.9999], ["Si", 0.8338, 0.6677, 0.0002], ["Si", 0.8325, 0.1656, 0.9977], ["C", 0.1681, 0.6648, 0.0141], ["C", 0.3341, 0.001, 0.0114], ["C", 0.1697, 0.1672, 0.0137], ["C", 0.3326, 0.4974, 0.0125], ["C", 0.5022, 0.8336, 0.0127], ["C", 0.5023, 0.3353, 0.014], ["C", 0.6676, 0.6666, 0.0137], ["C", 0.8346, 0.0, 0.013], ["C", 0.6675, 0.1656, 0.0131], ["C", 0.8362, 0.5004, 0.0124], ["C", 0.9999, 0.8327, 0.015], ["C", 0.0006, 0.3306, 0.0127], ["Si", 0.1668, 0.666, 0.0546], ["Si", 0.3343, 0.001, 0.0534], ["Si", 0.1679, 0.1673, 0.0543], ["Si", 0.3328, 0.4991, 0.0538], ["Si", 0.5006, 0.834, 0.0538], ["Si", 0.5, 0.3333, 0.0542], ["Si", 0.6668, 0.6667, 0.0543], ["Si", 0.833, 0.0002, 0.054], ["Si", 0.6667, 0.166, 0.0536], ["Si", 0.8338, 0.4998, 0.0539], ["Si", 0.9997, 0.8331, 0.055], ["Si", 0.9997, 0.3324, 0.0539], ["C", 0.1667, 0.5, 0.0677], ["C", 0.3333, 0.8333, 0.0677], ["C", 0.1667, 1.0, 0.0677], ["C", 0.3333, 0.3333, 0.0677], ["C", 0.5, 0.6667, 0.0677], ["C", 0.5, 0.1667, 0.0677], ["C", 0.6667, 0.5, 0.0677], ["C", 0.8333, 0.8333, 0.0677], ["C", 0.6667, 1.0, 0.0677], ["C", 0.8333, 0.3333, 0.0677], ["C", 0.0, 0.6667, 0.0677], ["C", 0.0, 0.1667, 0.0677], ["Si", 0.1667, 0.5, 0.1085], ["Si", 0.3333, 0.8333, 0.1085], ["Si", 0.1667, 1.0, 0.1085], ["Si", 0.3333, 0.3333, 0.1085], ["Si", 0.5, 0.6667, 0.1085], ["Si", 0.5, 0.1667, 0.1085], ["Si", 0.6667, 0.5, 0.1085], ["Si", 0.8333, 0.8333, 0.1085], ["Si", 0.6667, 1.0, 0.1085], ["Si", 0.8333, 0.3333, 0.1085], ["Si", 0.0, 0.6667, 0.1085], ["Si", 0.0, 0.1667, 0.1085], ["C", 0.1667, 0.6667, 0.1221], ["C", 0.3333, 0.0, 0.1221], ["C", 0.1667, 0.1667, 0.1221], ["C", 0.3333, 0.5, 0.1221], ["C", 0.5, 0.8333, 0.1221], ["C", 0.5, 0.3333, 0.1221], ["C", 0.6667, 0.6667, 0.1221], ["C", 0.8333, 0.0, 0.1221], ["C", 0.6667, 0.1667, 0.1221], ["C", 0.8333, 0.5, 0.1221], ["C", 0.0, 0.8333, 0.1221], ["C", 0.0, 0.3333, 0.1221], ["Si", 0.1667, 0.6667, 0.1627], ["Si", 0.3333, 0.0, 0.1627], ["Si", 0.1667, 0.1667, 0.1627], ["Si", 0.3333, 0.5, 0.1627], ["Si", 0.5, 0.8333, 0.1627], ["Si", 0.5, 0.3333, 0.1627], ["Si", 0.6667, 0.6667, 0.1627], ["Si", 0.8333, 0.0, 0.1627], ["Si", 0.6667, 0.1667, 0.1627], ["Si", 0.8333, 0.5, 0.1627], ["Si", 0.0, 0.8333, 0.1627], ["Si", 0.0, 0.3333, 0.1627], ["C", 1.0, 0.5, 0.1762], ["C", 0.1667, 0.8333, 0.1762], ["C", 0.0, 0.0, 0.1762], ["C", 0.1667, 0.3333, 0.1762], ["C", 0.3333, 0.6667, 0.1762], ["C", 0.3333, 0.1667, 0.1762], ["C", 0.5, 0.5, 0.1762], ["C", 0.6667, 0.8333, 0.1762], ["C", 0.5, 1.0, 0.1762], ["C", 0.6667, 0.3333, 0.1762], ["C", 0.8333, 0.6667, 0.1762], ["C", 0.8333, 0.1667, 0.1762], ["Si", 1.0, 0.5, 0.217], ["Si", 0.1667, 0.8333, 0.217], ["Si", 0.0, 0.0, 0.217], ["Si", 0.1667, 0.3333, 0.217], ["Si", 0.3333, 0.6667, 0.217], ["Si", 0.3333, 0.1667, 0.217], ["Si", 0.5, 0.5, 0.217], ["Si", 0.6667, 0.8333, 0.217], ["Si", 0.5, 1.0, 0.217], ["Si", 0.6667, 0.3333, 0.217], ["Si", 0.8333, 0.6667, 0.217], ["Si", 0.8333, 0.1667, 0.217], ["C", 0.1667, 0.6667, 0.2305], ["C", 0.3333, 0.0, 0.2305], ["C", 0.1667, 0.1667, 0.2305], ["C", 0.3333, 0.5, 0.2305], ["C", 0.5, 0.8333, 0.2305], ["C", 0.5, 0.3333, 0.2305], ["C", 0.6667, 0.6667, 0.2305], ["C", 0.8333, 0.0, 0.2305], ["C", 0.6667, 0.1667, 0.2305], ["C", 0.8333, 0.5, 0.2305], ["C", 0.0, 0.8333, 0.2305], ["C", 0.0, 0.3333, 0.2305], ["H", 0.1667, 0.6667, 0.2536], ["H", 0.3333, 0.0, 0.2536], ["H", 0.1667, 0.1667, 0.2536], ["H", 0.3333, 0.5, 0.2536], ["H", 0.5, 0.8333, 0.2536], ["H", 0.5, 0.3333, 0.2536], ["H", 0.6667, 0.6667, 0.2536], ["H", 0.8333, 0.0, 0.2536], ["H", 0.6667, 0.1667, 0.2536], ["H", 0.8333, 0.5, 0.2536], ["H", 0.0, 0.8333, 0.2536], ["H", 0.0, 0.3333, 0.2536], ["O", 0.6647, 0.9057, 0.9128], ["O", 0.9996, 0.9756, 0.6257], ["O", 0.0275, 0.4943, 0.9636], ["O", 0.6729, 0.8426, 0.9641], ["Ga", 0.0774, 0.9739, 0.7685], ["Al", 0.5104, 0.1725, 0.9489], ["Al", 0.6794, 0.5124, 0.8291], ["Ga", 0.9874, 0.3593, 0.6466], ["O", 0.7077, 0.8115, 0.8041], ["N", 0.6826, 0.7029, 0.7382], ["N", 0.071, 0.3114, 0.7233], ["Ga", 0.7669, 0.4078, 0.7728], ["Ga", 0.3249, 0.9987, 0.6458], ["N", 0.0032, 0.9638, 0.728], ["O", 0.2643, 0.5097, 0.875], ["Ga", 0.689, 0.7511, 0.93], ["Ga", 0.1874, 0.0447, 0.8371], ["Ga", 0.1688, 0.5248, 0.7846], ["O", 0.3394, 0.3444, 0.9037], ["N", 0.5528, 0.8704, 0.8433], ["O", 0.1312, 0.7952, 0.9667], ["O", 0.5481, 0.1243, 0.7243], ["O", 0.1356, 0.9743, 0.6685], ["Ga", 0.6183, 0.5033, 0.7437], ["O", 0.5801, 0.5765, 0.9123], ["Ga", 0.8359, 0.7974, 0.7091], ["O", 0.4162, 0.9961, 0.884], ["O", 0.1785, 0.711, 0.9147], ["N", 0.9665, 0.4625, 0.7693], ["O", 0.9516, 0.089, 0.673], ["Al", 0.9958, 0.8333, 0.9481], ["O", 0.0598, 0.1338, 0.9119], ["O", 0.1024, 0.3203, 0.7848], ["O", 0.8192, 0.1227, 0.7516], ["N", 0.3574, 0.0143, 0.8232], ["O", 0.7117, 0.8366, 0.6873], ["Ga", 0.4291, 0.2815, 0.69], ["N", 0.1416, 0.317, 0.6277], ["N", 0.5006, 0.5113, 0.6261], ["Ga", 0.1343, 0.1535, 0.65], ["O", 0.4961, 0.0273, 0.6252], ["O", 0.9063, 0.7101, 0.6821], ["Al", 0.1766, 0.6705, 0.9515], ["O", 0.6528, 0.3285, 0.9653], ["N", 0.2326, 0.7157, 0.7687], ["O", 0.4808, 0.1502, 0.6709], ["O", 0.0679, 0.3933, 0.9116], ["Ga", 0.4587, 0.5051, 0.8809], ["O", 0.3253, 0.6702, 0.9649], ["N", 0.1045, 0.9069, 0.8687], ["N", 0.8587, 0.6771, 0.8337], ["N", 0.8258, 0.1779, 0.6299], ["Ga", 0.8478, 0.3343, 0.8559], ["O", 0.1464, 0.2986, 0.963], ["Ga", 0.1474, 0.9355, 0.7067], ["O", 0.3599, 0.6071, 0.717], ["Al", 0.4976, 0.0056, 0.693], ["O", 0.9479, 0.5164, 0.8761], ["N", 0.5144, 0.0101, 0.9599], ["N", 0.6756, 0.5161, 0.786], ["O", 0.8377, 0.3645, 0.6724], ["O", 0.3033, 0.1489, 0.6262], ["Ga", 0.5825, 0.1978, 0.8821], ["O", 0.022, 0.9957, 0.9666], ["Ga", 0.513, 0.683, 0.8294], ["O", 0.3181, 0.5791, 0.8128], ["Ga", 0.8138, 0.4991, 0.6916], ["Al", 0.12, 0.5589, 0.8916], ["Al", 0.668, 0.9598, 0.8097], ["O", 0.8233, 0.1191, 0.8167], ["Al", 0.4286, 0.1661, 0.7441], ["O", 0.6647, 0.3465, 0.6253], ["O", 0.3267, 0.6506, 0.6263], ["O", 0.0199, 0.5196, 0.625], ["Ga", 0.9843, 0.9575, 0.8915], ["Ga", 0.2303, 0.9041, 0.8989], ["N", 0.5929, 0.2228, 0.7753], ["Ga", 0.9926, 0.1243, 0.7117], ["Ga", 0.3349, 0.9032, 0.7872], ["N", 0.3494, 0.1962, 0.9604], ["N", 0.7437, 0.1724, 0.8799], ["O", 0.5362, 0.9437, 0.784], ["Ga", 0.3007, 0.7411, 0.7283], ["O", 0.8438, 0.6897, 0.9654], ["O", 0.6877, 0.8636, 0.6278], ["N", 0.198, 0.7012, 0.8536], ["Ga", 0.0148, 0.6974, 0.8541], ["Al", 0.9748, 0.2941, 0.756], ["O", 0.0279, 0.3795, 0.8373], ["N", 0.5349, 0.5386, 0.8447], ["Ga", 0.54, 0.1911, 0.8143], ["Al", 0.2004, 0.5375, 0.8418], ["Ga", 0.2192, 0.4305, 0.6994], ["O", 0.1505, 0.2077, 0.8514], ["O", 0.5325, 0.2584, 0.9147], ["Al", 0.7671, 0.994, 0.6559], ["O", 0.1577, 0.5216, 0.6712], ["Al", 0.218, 0.6898, 0.6498], ["Al", 0.0004, 0.3199, 0.9465], ["O", 0.8786, 0.8152, 0.9183], ["O", 0.1348, 0.7585, 0.7199], ["Ga", 0.6708, 0.1976, 0.6492], ["N", 0.0433, 0.0195, 0.8077], ["Ga", 0.6537, 0.5068, 0.6419], ["N", 0.654, 0.3263, 0.8431], ["N", 0.1634, 0.8156, 0.629], ["Ga", 0.6351, 0.0845, 0.7542], ["O", 0.4966, 0.8789, 0.7228], ["O", 0.9646, 0.7699, 0.7713], ["O", 0.7972, 0.5067, 0.732], ["Ga", 0.1577, 0.2982, 0.8886], ["Ga", 0.0245, 0.2008, 0.8187], ["Ga", 0.3258, 0.4573, 0.6426], ["O", 0.3339, 0.8541, 0.6749], ["Al", 0.1652, 0.1336, 0.9439], ["Ga", 0.4749, 0.391, 0.9354], ["O", 0.1547, 0.9659, 0.9266], ["Ga", 0.0297, 0.6544, 0.7539], ["O", 0.8488, 0.9424, 0.8634], ["O", 0.5117, 0.5155, 0.9651], ["Ga", 0.8805, 0.8605, 0.8301], ["Ga", 0.5627, 0.7509, 0.7143], ["Ga", 0.6998, 0.9812, 0.8748], ["N", 0.2908, 0.3301, 0.676], ["Ga", 0.7679, 0.7161, 0.7767], ["Al", 0.9986, 0.8196, 0.6458], ["O", 0.3081, 0.1063, 0.7136], ["O", 0.8354, 0.668, 0.6265], ["O", 0.4663, 0.3418, 0.7317], ["O", 0.2796, 0.0223, 0.7661], ["O", 0.6264, 0.4578, 0.6805], ["N", 0.8367, 0.1652, 0.9604], ["Al", 0.674, 0.0015, 0.9462], ["O", 0.6569, 0.0478, 0.6749], ["Ga", 0.3784, 0.8807, 0.8502]]}, "definitions": "The barrier for holes is the channel's valence edge less the insulator's, and that for electrons is the insulator's conduction edge less the channel's. By our own rule, the glass's valence edge passes over one filled level for every 20 anions, which in oxides usually puts it 0.2 to 0.7 eV under the highest, and with nitrogen can put it further. Its conduction edge passes over up to as many empty levels that are spread over fewer than ten atoms.", "run_times": ["r²SCAN and HSE06 on the channel's crystal (8 atoms): 8 s on 16 vCPUs (Intel Xeon).", "melt, quench and vibrations of the glass with PET-MAD, 6 runs (129 atoms): 3,050 to 4,004 s each on 4 vCPUs (AMD EPYC).", "r²SCAN relaxation of the glass in the DFT code, 6 runs (129 atoms): 147 to 541 s each on 16 vCPUs (AMD EPYC, Intel Xeon).", "levels of the glass in the DFT code, once with HSE06 and twice with dielectric-dependent PBE0, 6 runs (129 atoms): 323 to 1,130 s each on 16 vCPUs (AMD EPYC, Intel Xeon).", "melt and quench of the insulator on the channel with PET-MAD, 10 runs (303 atoms): 1,289 to 2,778 s each on 16 vCPUs (AMD EPYC).", "r²SCAN relaxation of the stack in the DFT code, 10 runs (399 atoms): 209 to 586 s each on 16 vCPUs (Intel Xeon)."]}